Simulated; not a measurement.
{"material": "amorphous SiO₂/largely crystalline HfO₂ with an oxide layer of 75% Ge and 25% Th", "family": "dipole layers between amorphous silica and largely crystalline hafnia", "design": {"dopant": "Ge", "codopant": "Th", "share": 25}, "added_cations_1e14_per_cm2": {"Ge": 5.44, "Th": 1.81}, "method": "Learned potentials made this structure. NEP89 quenched the two films, and PET-MAD relaxed them, and then, with every mass set to 25 u, melted the middle of the stack at 5000 K, held it at 3200 K for 4.5 ps, cooled it to 1400 K in 9 ps and then to 100 K, and relaxed it. r²SCAN at 500 eV (PAW, Γ point, dipole correction) then relaxed it for up to 12 steps, towards 0.12 eV/Å. Atoms tagged 0 stayed where the potentials put them, and those tagged 2 moved as one body. The undoped stacks' and crystalline oxides' values were calculated beforehand in the DFT code, with the same PAW files. A threshold shift is the vacuum step of a blank, which is the same stack with a layer of HfO₂, less this stack's.", "check_against_measurements": "This method missed its check: for six elements, differences between mean shifts were 0.32 V off, where 0.25 was allowed and predicting no change gives 0.44. That supports a large change's direction, and not its size. The other quantities are unchecked. No measured shift was compared for Ge. No measured shift was compared for Th.", "limits": "There is no silicon channel, gate metal or fixed charge, and the layer was put at the interface by hand. The potentials have no explicit long-range electrostatics. PET-MAD's energies favour large dipoles more than r²SCAN's do, so it probably exaggerates differences between layers. The slab's free faces can set its gap. The melt's height is fixed by an assumed volume for each oxide, which the added thickness mostly repeats.", "note": "This is one small glass. Its step scatters from glass to glass by 0.6 to 1.2 V, depending on the layer, so only the mean of many is a prediction. A state's shares are as the DFT code divides it among the atoms, and another division would give other shares.", "zero_of_the_shifts": "The blank only adds HfO₂ to HfO₂, which should shift nothing, yet its vacuum step lies 0.26 ± 0.05 V from that of the stack with no layer, for an unknown cause. So the zero of these shifts is unsure by about that much, and those from the blank were mostly more negative than the measured ones. This layer's mean shift is negative from the blank and positive from the stack with no layer, so the calculation doesn't show which way it moves a threshold.", "threshold_shift_of_all_cells_V": {"mean": -0.106, "standard_error": 0.07, "cells": 124, "mean_from_the_stack_with_no_layer": 0.166}, "r2SCAN": {"vacuum_step_hafnia_less_silica_eV": -1.996, "slab_gap_eV": 3.8, "highest_filled_state_shares": {"O": 0.94, "Si": 0.0, "Hf": 0.06, "Ge": 0.0, "Th": 0.0}, "lowest_empty_state_shares": {"O": 0.57, "Si": 0.05, "Hf": 0.09, "Ge": 0.25, "Th": 0.03}, "threshold_shift_V": 0.374, "largest_force_left_eV_per_angstrom": 0.547, "dopants": {"Ge": {"effective_coordination_number": 4.05, "oxygen_bond_angstrom": 1.776, "share_of_its_oxygens_on_Si": 0.24, "share_of_its_oxygens_on_Hf": 0.52}, "Th": {"effective_coordination_number": 4.76, "oxygen_bond_angstrom": 2.291, "share_of_its_oxygens_on_Si": 0.5, "share_of_its_oxygens_on_Hf": 0.3}}, "Si_O_Si_bridges": 43, "oxygens_on_one_Si": 10, "O_O_bonds": 0}, "structure_from_the_learned_potentials": {"cell_angstrom": [10.5, 10.5, 29.0], "elements": "O Si O Si O O O Si Si Si Si O O O O O O O Si O O O O O O O O Si Si O O O Si Si Si Si O O O O O Si O Si Si O O Si O O O Si Si Si O O Si O O O O O O O O O O Si Si O O Si O O O O Hf O Hf O Hf O O O O O O O Hf O O O O Hf O Hf Hf Hf Hf Hf O O O O O O O O Hf Hf O O O O O O O O Hf Hf O O Hf O Hf O O Hf O Hf O Hf O O Hf O Hf O Hf Hf O Hf O O O Ge O O O O Th O Ge O Ge O Ge Th Ge O O O O Ge O O O O", "tags": "111000110111011110001100110111010010110011110001111000000001000001000001122112111111121221121221221122221211112111222112122222222112112122121122111111111111111111111111", "positions_angstrom": [[8.673, 6.172, 12.159], [3.574, 1.652, 11.892], [6.702, 2.546, 9.695], [8.991, 2.382, 6.237], [5.299, 9.043, 7.136], [9.316, 6.219, 5.151], [3.443, 0.065, 12.105], [8.283, 10.466, 11.218], [4.609, 7.704, 7.719], [2.031, 4.152, 11.38], [6.382, 1.287, 13.216], [1.613, 10.386, 10.156], [9.418, 9.768, 7.499], [9.797, 9.98, 11.686], [7.109, 5.236, 9.558], [3.249, 5.202, 11.771], [4.298, 5.26, 9.468], [3.86, 3.095, 8.025], [1.38, 1.75, 6.596], [6.755, 5.609, 5.144], [2.425, 2.811, 12.274], [4.568, 7.93, 9.341], [10.026, 8.776, 5.15], [5.055, 3.831, 5.885], [5.751, 4.177, 11.42], [8.645, 0.784, 9.829], [8.08, 2.36, 7.591], [4.708, 5.368, 11.06], [9.508, 5.063, 11.26], [9.635, 5.6, 9.723], [10.437, 7.407, 7.349], [9.208, 5.4, 15.046], [5.292, 5.45, 5.817], [2.692, 6.386, 6.168], [2.612, 0.859, 9.302], [8.342, 5.941, 8.777], [5.686, 6.622, 11.701], [8.467, 3.786, 11.263], [0.071, 2.704, 6.51], [8.96, 0.892, 5.533], [2.028, 4.102, 9.731], [0.571, 9.338, 10.876], [0.495, 4.623, 11.768], [2.014, 7.754, 13.085], [9.948, 10.167, 6.001], [8.339, 5.241, 7.336], [8.464, 3.611, 5.318], [7.576, 1.484, 8.848], [7.067, 9.404, 11.042], [3.592, 7.837, 12.815], [7.67, 1.059, 12.253], [4.161, 2.634, 6.502], [5.199, 0.071, 7.651], [8.218, 5.172, 5.717], [0.951, 0.298, 5.998], [2.693, 2.35, 5.831], [10.4, 7.28, 5.718], [2.547, 5.174, 7.261], [3.906, 0.121, 8.63], [10.393, 8.546, 9.672], [8.208, 7.57, 8.618], [5.4, 6.366, 7.184], [3.919, 6.022, 5.134], [6.625, 0.3, 8.359], [1.715, 1.569, 8.16], [3.429, 1.854, 10.28], [4.995, 1.237, 6.525], [9.597, 8.398, 8.349], [3.162, 4.442, 8.589], [3.12, 7.67, 7.062], [1.366, 6.71, 5.316], [7.031, 3.893, 10.479], [5.028, 4.816, 18.293], [1.882, 9.934, 23.862], [1.883, 6.436, 23.866], [9.114, 2.844, 16.314], [3.591, 4.681, 19.801], [1.88, 2.934, 23.862], [6.663, 10.101, 18.265], [0.289, 6.429, 20.323], [3.967, 1.273, 19.64], [0.054, 0.514, 15.195], [10.233, 2.92, 20.087], [5.392, 6.423, 20.294], [5.139, 7.891, 15.329], [4.287, 4.686, 21.852], [7.839, 4.368, 18.956], [9.536, 4.692, 21.851], [3.032, 8.185, 23.438], [5.566, 9.999, 20.136], [10.149, 5.896, 17.696], [9.54, 8.184, 21.853], [3.659, 4.809, 14.727], [3.029, 1.184, 23.435], [6.808, 1.187, 22.049], [0.348, 2.09, 16.294], [0.446, 9.934, 22.333], [5.697, 6.436, 22.337], [4.364, 8.228, 19.782], [9.739, 8.164, 19.782], [9.533, 1.191, 21.85], [1.562, 4.686, 22.048], [9.573, 9.938, 23.801], [9.571, 2.938, 23.802], [6.995, 9.777, 16.316], [9.575, 6.436, 23.808], [5.338, 1.219, 18.058], [1.861, 9.49, 16.567], [1.577, 10.14, 18.379], [9.785, 4.822, 19.6], [6.812, 4.687, 22.046], [1.586, 4.794, 18.897], [0.0, 0.97, 18.004], [7.529, 6.609, 16.914], [4.283, 1.186, 21.852], [7.134, 6.436, 23.865], [4.324, 9.937, 23.81], [8.41, 9.575, 19.171], [6.407, 2.987, 18.348], [8.278, 1.186, 23.434], [2.621, 1.272, 18.13], [4.324, 6.433, 23.806], [8.283, 8.185, 23.436], [1.567, 8.185, 22.046], [3.029, 4.684, 23.436], [7.13, 2.938, 23.863], [6.814, 8.184, 22.048], [5.693, 2.937, 22.336], [7.133, 9.934, 23.863], [9.425, 1.091, 19.687], [6.607, 5.34, 14.136], [5.695, 9.935, 22.337], [8.354, 6.696, 19.79], [6.468, 3.932, 16.484], [0.444, 2.936, 22.333], [7.313, 8.069, 13.677], [8.281, 4.686, 23.436], [1.558, 1.185, 22.046], [7.855, 3.822, 15.123], [0.446, 6.437, 22.336], [2.933, 2.915, 20.133], [6.775, 6.213, 18.789], [4.289, 8.191, 21.855], [4.32, 2.935, 23.805], [5.802, 8.106, 18.35], [6.362, 9.034, 14.875], [0.255, 10.007, 20.193], [0.801, 8.073, 18.465], [9.806, 8.187, 15.907], [2.302, 6.234, 16.515], [4.84, 8.951, 11.314], [1.378, 8.949, 13.96], [0.58, 9.343, 15.409], [5.477, 2.912, 20.132], [7.116, 6.501, 12.916], [1.321, 8.119, 11.639], [9.207, 6.575, 16.299], [5.047, 5.835, 15.931], [1.984, 5.199, 15.041], [5.065, 1.943, 12.506], [6.978, 2.296, 14.295], [5.853, 10.311, 13.754], [1.489, 6.346, 13.799], [1.523, 6.422, 18.14], [1.21, 3.698, 15.444], [7.736, 1.488, 18.742], [3.08, 6.793, 19.094], [3.062, 9.782, 19.698]]}, "structure_after_r2SCAN": {"cell_angstrom": [10.5, 10.5, 29.0], "elements": "O Si O Si O O O Si Si Si Si O O O O O O O Si O O O O O O O O Si Si O O O Si Si Si Si O O O O O Si O Si Si O O Si O O O Si Si Si O O Si O O O O O O O O O O Si Si O O Si O O O O Hf O Hf O Hf O O O O O O O Hf O O O O Hf O Hf Hf Hf Hf Hf O O O O O O O O Hf Hf O O O O O O O O Hf Hf O O Hf O Hf O O Hf O Hf O Hf O O Hf O Hf O Hf Hf O Hf O O O Ge O O O O Th O Ge O Ge O Ge Th Ge O O O O Ge O O O O", "tags": "111000110111011110001100110111010010110011110001111000000001000001000001122112111111121221121221221122221211112111222112122222222112112122121122111111111111111111111111", "positions_angstrom": [[8.732, 6.385, 12.086], [3.57, 1.738, 11.864], [6.749, 2.584, 9.75], [8.991, 2.382, 6.237], [5.299, 9.043, 7.136], [9.316, 6.219, 5.151], [3.397, 0.17, 12.137], [8.299, 10.537, 11.235], [4.609, 7.704, 7.719], [2.053, 4.282, 11.375], [6.417, 1.488, 13.152], [1.622, 10.386, 10.13], [9.418, 9.768, 7.499], [9.808, 10.037, 11.688], [7.11, 5.256, 9.559], [3.263, 5.358, 11.728], [4.316, 5.271, 9.436], [3.86, 3.095, 8.025], [1.38, 1.75, 6.596], [6.755, 5.609, 5.144], [2.478, 2.943, 12.256], [4.555, 7.946, 9.337], [10.026, 8.776, 5.15], [5.055, 3.831, 5.885], [5.744, 4.289, 11.435], [8.655, 0.81, 9.82], [8.08, 2.36, 7.591], [4.733, 5.487, 11.015], [9.527, 5.18, 11.265], [9.648, 5.598, 9.696], [10.437, 7.407, 7.349], [9.296, 5.696, 15.021], [5.292, 5.45, 5.817], [2.692, 6.386, 6.168], [2.611, 0.868, 9.291], [8.342, 5.941, 8.777], [5.727, 6.777, 11.612], [8.452, 3.928, 11.369], [0.071, 2.704, 6.51], [8.96, 0.892, 5.533], [2.028, 4.152, 9.736], [0.562, 9.382, 10.87], [0.515, 4.742, 11.779], [2.098, 7.919, 13.126], [9.948, 10.167, 6.001], [8.339, 5.241, 7.336], [8.464, 3.611, 5.318], [7.569, 1.506, 8.858], [7.08, 9.479, 11.071], [3.672, 7.946, 12.82], [7.73, 1.162, 12.253], [4.161, 2.634, 6.502], [5.199, 0.071, 7.651], [8.218, 5.172, 5.717], [0.951, 0.298, 5.998], [2.693, 2.35, 5.831], [10.4, 7.28, 5.718], [2.547, 5.174, 7.261], [3.906, 0.121, 8.63], [10.393, 8.542, 9.686], [8.208, 7.57, 8.618], [5.4, 6.366, 7.184], [3.919, 6.022, 5.134], [6.625, 0.3, 8.359], [1.715, 1.569, 8.16], [3.398, 1.885, 10.254], [4.995, 1.237, 6.525], [9.597, 8.398, 8.349], [3.162, 4.442, 8.589], [3.12, 7.67, 7.062], [1.366, 6.71, 5.316], [7.035, 3.952, 10.529], [5.336, 5.44, 18.198], [2.149, 10.618, 23.776], [2.15, 7.12, 23.78], [9.119, 2.997, 16.052], [3.888, 5.317, 19.713], [2.147, 3.617, 23.776], [6.969, 10.724, 18.172], [0.575, 7.13, 20.232], [4.281, 1.875, 19.542], [-0.26, 0.787, 14.681], [10.527, 3.598, 20.043], [5.637, 7.059, 20.213], [5.274, 8.28, 15.455], [4.554, 5.37, 21.766], [8.141, 5.013, 18.857], [9.804, 5.375, 21.765], [3.3, 8.868, 23.352], [5.825, 10.672, 20.065], [10.383, 6.442, 17.594], [9.807, 8.867, 21.767], [3.723, 4.976, 14.74], [3.296, 1.868, 23.349], [7.075, 1.87, 21.963], [0.36, 2.229, 15.935], [0.714, 10.618, 22.247], [5.965, 7.119, 22.251], [4.633, 8.873, 19.686], [10.044, 8.826, 19.66], [9.801, 1.874, 21.764], [1.829, 5.37, 21.962], [9.84, 10.622, 23.715], [9.838, 3.622, 23.716], [7.222, 10.218, 16.251], [9.842, 7.119, 23.722], [5.651, 1.841, 17.984], [1.564, 10.625, 16.3], [1.806, 10.838, 18.247], [10.08, 5.485, 19.508], [7.079, 5.371, 21.96], [1.859, 5.473, 18.896], [0.255, 1.713, 17.92], [7.67, 7.085, 16.8], [4.55, 1.869, 21.766], [7.401, 7.119, 23.779], [4.591, 10.62, 23.724], [8.73, 10.24, 19.058], [6.718, 3.615, 18.295], [8.546, 1.87, 23.348], [2.959, 1.846, 18.029], [4.591, 7.117, 23.72], [8.55, 8.869, 23.35], [1.834, 8.869, 21.96], [3.297, 5.367, 23.35], [7.398, 3.621, 23.777], [7.081, 8.868, 21.962], [5.961, 3.621, 22.25], [7.4, 10.618, 23.777], [9.723, 1.78, 19.61], [6.672, 5.649, 14.028], [5.962, 10.618, 22.251], [8.648, 7.378, 19.656], [6.65, 4.328, 16.368], [0.711, 3.62, 22.247], [7.387, 8.322, 13.667], [8.548, 5.37, 23.35], [1.825, 1.869, 21.96], [7.938, 4.107, 14.939], [0.713, 7.12, 22.25], [3.249, 3.549, 19.99], [7.04, 6.863, 18.705], [4.556, 8.875, 21.769], [4.588, 3.619, 23.719], [6.146, 8.776, 18.353], [6.514, 9.349, 14.9], [0.567, 10.68, 20.078], [1.095, 8.709, 18.247], [9.88, 8.573, 15.777], [2.475, 6.597, 16.401], [4.822, 9.084, 11.273], [1.688, 9.131, 14.115], [0.493, 9.788, 15.16], [5.77, 3.584, 20.07], [7.176, 6.798, 12.808], [1.323, 8.252, 11.73], [9.34, 6.948, 16.191], [5.157, 6.14, 15.806], [2.071, 5.419, 15.037], [5.11, 2.0, 12.33], [6.928, 2.649, 14.114], [5.891, 10.575, 13.806], [1.527, 6.516, 13.783], [1.806, 7.031, 18.016], [1.237, 3.943, 15.39], [8.019, 2.13, 18.729], [3.398, 7.448, 18.888], [3.321, 10.382, 19.55]]}, "run_times": ["melt and quench of 2 cells with the learned potential PET-MAD, 64 runs (168 atoms): 2,076 to 5,942 s each on 4 vCPUs (AMD EPYC, Intel Xeon).", "r²SCAN relaxation, 127 runs (168 atoms): 163 to 1,431 s each on 16 vCPUs (AMD EPYC, Intel Xeon).", "HSE06 single point, 4 runs (168 atoms): 518 to 877 s each on 16 vCPUs (AMD EPYC, Intel Xeon)."]}